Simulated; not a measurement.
{"material": "amorphous BeO on Ge", "family": "amorphous insulators on silicon, germanium and other cubic channels", "design": {"channel": "Ge", "host": "Be", "guest": null, "share": 0.5, "nitrogen": 0}, "what": "one periodic stack of amorphous BeO and Ge(001), with two interfaces", "formula": "Be93Ge88O109", "method": "A stack is periodic, with two abrupt interfaces on Ge(001), and has no native oxide, interlayer, hydrogen or fixed charge. The insulator has just enough extra anions to take the electrons of the faces' cut bonds. The insulator was melted and quenched between the faces by the learned potential PET-MAD, with every mass set to 25 u, under restraints that keep the channel whole, its back bonds free of anions, the anions apart and the film unpolarised. Then r²SCAN relaxed it for up to about eight steps at one k-point, with the channel's inner planes held, and lined up the two sides by the potentials at their atoms. The insulator's edges are medians over 6 cells of the glass alone, which PET-MAD quenched and r²SCAN relaxed. They are from PBE0 with 1/ε∞ of exact exchange, in one snapshot of PET-MAD's zero-point and 300 K vibrations. The channel's edges are HSE06's at r²SCAN's lattice, with the valence edge raised as spin–orbit coupling raises r²SCAN's. The code is our DFT code, but for the channel's lattice and spin–orbit shift and the glass's ε∞, which are VASP's.", "check_against_measurements": {"summary": "This method failed its check, against internal photoemission from one group on 12 channels and photoemission from seven groups on silicon. Between channels, a change in the insulator's conduction edge over the channel's valence edge was 0.68 eV off (root mean square), where 0.5 was allowed and predicting no change gives 0.70. A change of insulator was 0.69 eV off for electrons, against 0.64, and 0.87 for holes, against 0.92. Without silica, both were about twice as far off as predicting no change. Against internal photoemission, the conduction edges of insulators other than silica lay 0.5 eV too low on silicon, on average, and 0.5 eV too high on germanium. Barriers for holes were 0.7 eV too high on average, and Al₂O₃'s and HfO₂'s on silicon 0.9 to 2.3 eV too high. Nine of the alloy channels weren't compared, SiGe among them. The channel's gap, which the barrier for electrons subtracts, is unchecked, as are the density, the permittivity and the bonds.", "properties": {}}, "caveats": ["The potential feels no long-range field, and it sets where the ions near the interface end up, and so the interface's dipole. Melting eight pairs again in r²SCAN moved their mean barriers by up to 0.7 eV, and the standard errors leave that out.", "A stack has a gap if r²SCAN gives it over 0.3 eV at its one k-point. The others are averaged in, and the mean is unsound if they are the majority.", "By our own rule, a cell is partly crystallised if its cations' strongest Bragg peak is over half a perfect crystal's. Glassy ones have 0.15 to 0.4 of it, and some lie between.", "The hybrid's gaps of these glasses can miss those of real films by about 2 eV either way. Silica's is 9.9 eV against a measured 8.9 (Afanas'ev and Stesmans, 2000)."], "this_stack": {"electron_barrier_ev": 3.942, "hole_barrier_ev": 3.775, "r2scan_gap_at_one_k_point_ev": 0.525}, "mean_of_all_stacks": {"electron_barrier_ev": 4.062, "hole_barrier_ev": 3.655, "percent_with_a_gap": 100.0}, "partly_crystallised": false, "strongest_bragg_peak_of_the_cations": 0.136, "mean_atom_of_the_channel_faces": {"bonds_to_insulator_anions": 2.062, "bonds_to_insulator_cations": 0.125, "bonds_along_the_face": 0.0, "share_with_under_four_bonds": 0.062}, "largest_force_left_ev_angstrom": 0.084, "quench_ps": 15.0, "structure_from_learned_potential": {"lattice_angstrom": [[11.361, 0.0, 0.0], [0.0, 11.361, 0.0], [0.0, 0.0, 30.884]], "sites_fractional": [["Ge", 0.0412, 0.0218, 0.4616], ["Ge", 0.24, 0.2476, 0.4647], ["Ge", 0.0377, 0.5442, 0.4621], ["Ge", 0.238, 0.7652, 0.4615], ["Ge", 0.5213, 0.0212, 0.4774], ["Ge", 0.7377, 0.2358, 0.4583], ["Ge", 0.5065, 0.5089, 0.4509], ["Ge", 0.7178, 0.7349, 0.4509], ["Ge", 0.1326, 0.3886, 0.4167], ["Ge", 0.3863, 0.1266, 0.4204], ["Ge", 0.1315, 0.8864, 0.4096], ["Ge", 0.3708, 0.6408, 0.4136], ["Ge", 0.629, 0.3719, 0.4103], ["Ge", 0.8823, 0.1211, 0.4168], ["Ge", 0.6092, 0.8932, 0.4144], ["Ge", 0.8826, 0.6313, 0.4144], ["Ge", 0.0036, 0.2553, 0.3713], ["Ge", 0.2611, 0.0101, 0.3684], ["Ge", 0.0023, 0.7564, 0.3677], ["Ge", 0.2546, 0.5056, 0.3684], ["Ge", 0.4981, 0.2489, 0.3684], ["Ge", 0.7537, 0.0008, 0.3695], ["Ge", 0.501, 0.7558, 0.3676], ["Ge", 0.7571, 0.5024, 0.3685], ["Ge", 0.125, 0.125, 0.3219], ["Ge", 0.375, 0.375, 0.3219], ["Ge", 0.125, 0.625, 0.3219], ["Ge", 0.375, 0.875, 0.3219], ["Ge", 0.625, 0.125, 0.3219], ["Ge", 0.875, 0.375, 0.3219], ["Ge", 0.625, 0.625, 0.3219], ["Ge", 0.875, 0.875, 0.3219], ["Ge", 0.0, 0.0, 0.2759], ["Ge", 0.25, 0.25, 0.2759], ["Ge", 0.0, 0.5, 0.2759], ["Ge", 0.25, 0.75, 0.2759], ["Ge", 0.5, 0.0, 0.2759], ["Ge", 0.75, 0.25, 0.2759], ["Ge", 0.5, 0.5, 0.2759], ["Ge", 0.75, 0.75, 0.2759], ["Ge", 0.125, 0.375, 0.2299], ["Ge", 0.375, 0.125, 0.2299], ["Ge", 0.125, 0.875, 0.2299], ["Ge", 0.375, 0.625, 0.2299], ["Ge", 0.625, 0.375, 0.2299], ["Ge", 0.875, 0.125, 0.2299], ["Ge", 0.625, 0.875, 0.2299], ["Ge", 0.875, 0.625, 0.2299], ["Ge", 0.0, 0.25, 0.1839], ["Ge", 0.25, 0.0, 0.1839], ["Ge", 0.0, 0.75, 0.1839], ["Ge", 0.25, 0.5, 0.1839], ["Ge", 0.5, 0.25, 0.1839], ["Ge", 0.75, 0.0, 0.1839], ["Ge", 0.5, 0.75, 0.1839], ["Ge", 0.75, 0.5, 0.1839], ["Ge", 0.125, 0.125, 0.1379], ["Ge", 0.375, 0.375, 0.1379], ["Ge", 0.125, 0.625, 0.1379], ["Ge", 0.375, 0.875, 0.1379], ["Ge", 0.625, 0.125, 0.1379], ["Ge", 0.875, 0.375, 0.1379], ["Ge", 0.625, 0.625, 0.1379], ["Ge", 0.875, 0.875, 0.1379], ["Ge", 0.9995, 0.002, 0.0955], ["Ge", 0.2599, 0.2428, 0.0946], ["Ge", 0.0054, 0.4977, 0.0922], ["Ge", 0.254, 0.7499, 0.0899], ["Ge", 0.5001, 0.0017, 0.0887], ["Ge", 0.7509, 0.2485, 0.0882], ["Ge", 0.5037, 0.4965, 0.0899], ["Ge", 0.7513, 0.748, 0.0907], ["Ge", 0.1512, 0.3814, 0.0533], ["Ge", 0.3617, 0.1165, 0.0428], ["Ge", 0.1267, 0.8893, 0.05], ["Ge", 0.3856, 0.6273, 0.0434], ["Ge", 0.6141, 0.3607, 0.0392], ["Ge", 0.8898, 0.1229, 0.0462], ["Ge", 0.6303, 0.8767, 0.0437], ["Ge", 0.8819, 0.6214, 0.0459], ["Ge", 0.0427, 0.2426, 0.01], ["Ge", 0.2134, 0.0143, 0.9921], ["Ge", 0.9905, 0.7782, 0.0061], ["Ge", 0.2741, 0.4891, 0.9972], ["Ge", 0.4577, 0.2558, 0.9897], ["Ge", 0.7815, 0.9827, 0.0011], ["Ge", 0.5254, 0.7385, 0.9942], ["Ge", 0.7391, 0.5076, 0.0009], ["Be", 0.0939, 0.342, 0.8178], ["O", 0.865, 0.8142, 0.743], ["Be", 0.0462, 0.3436, 0.6874], ["O", 0.2238, 0.2888, 0.8226], ["O", 0.5796, 0.5953, 0.6815], ["Be", 0.3666, 0.8748, 0.7358], ["O", 0.3738, 0.1394, 0.7697], ["Be", 0.3754, 0.3876, 0.5315], ["Be", 0.8, 0.0791, 0.7556], ["Be", 0.2294, 0.2012, 0.5582], ["O", 0.9067, 0.3626, 0.5691], ["O", 0.0987, 0.2195, 0.5929], ["Be", 0.1835, 0.7402, 0.8704], ["Be", 0.0161, 0.8312, 0.8454], ["O", 0.2655, 0.9472, 0.7135], ["O", 0.7715, 0.4916, 0.9439], ["Be", 0.5241, 0.3195, 0.698], ["O", 0.2236, 0.8554, 0.8922], ["Be", 0.9558, 0.3049, 0.9148], ["Be", 0.5147, 0.3109, 0.8404], ["Be", 0.7068, 0.1694, 0.7057], ["Be", 0.2676, 0.1677, 0.8503], ["Be", 0.398, 0.127, 0.9025], ["O", 0.2997, 0.5943, 0.951], ["Be", 0.5068, 0.5241, 0.7143], ["O", 0.3053, 0.3548, 0.744], ["O", 0.4838, 0.7809, 0.9402], ["Be", 0.6713, 0.5564, 0.6447], ["Be", 0.3386, 0.0847, 0.5961], ["O", 0.1433, 0.6506, 0.4804], ["O", 0.9705, 0.3261, 0.969], ["Be", 0.2508, 0.0593, 0.7789], ["Be", 0.0913, 0.5687, 0.724], ["Be", 0.4944, 0.9285, 0.8569], ["O", 0.1606, 0.1769, 0.9784], ["Be", 0.8117, 0.3584, 0.6524], ["Be", 0.4027, 0.8652, 0.6065], ["O", 0.8805, 0.8677, 0.9754], ["Be", 0.9996, 0.1098, 0.5932], ["Be", 0.6339, 0.2648, 0.7607], ["Be", 0.7031, 0.5664, 0.5805], ["Be", 0.6889, 0.7902, 0.8736], ["O", 0.634, 0.866, 0.5711], ["O", 0.9998, 0.2498, 0.8067], ["Be", 0.2965, 0.3359, 0.6935], ["Be", 0.1108, 0.4999, 0.8786], ["O", 0.1382, 0.6317, 0.7603], ["O", 0.7567, 0.2332, 0.6623], ["Be", 0.3796, 0.4437, 0.7696], ["Be", 0.8815, 0.3048, 0.759], ["Be", 0.467, 0.0983, 0.7283], ["O", 0.1217, 0.6368, 0.8976], ["Be", 0.1965, 0.209, 0.6319], ["Be", 0.5274, 0.5062, 0.5804], ["Be", 0.6157, 0.7317, 0.8122], ["O", 0.6553, 0.6612, 0.8973], ["O", 0.4463, 0.7707, 0.7113], ["Be", 0.5059, 0.0412, 0.6488], ["Be", 0.738, 0.384, 0.8817], ["Be", 0.9792, 0.9392, 0.5482], ["Be", 0.5578, 0.8459, 0.728], ["Be", 0.8423, 0.56, 0.7659], ["O", 0.8753, 0.6729, 0.9235], ["Be", 0.2963, 0.0352, 0.6782], ["Be", 0.1324, 0.9113, 0.7146], ["Be", 0.926, 0.8138, 0.6922], ["O", 0.6563, 0.816, 0.6934], ["O", 0.4178, 0.0894, 0.6808], ["O", 0.4427, 0.4367, 0.4936], ["O", 0.9341, 0.0495, 0.7691], ["Be", 0.0632, 0.618, 0.8031], ["Be", 0.2695, 0.9285, 0.5412], ["Be", 0.2739, 0.982, 0.875], ["Be", 0.6726, 0.6246, 0.519], ["Be", 0.0269, 0.1611, 0.7613], ["O", 0.273, 0.2933, 0.52], ["O", 0.4288, 0.6046, 0.8793], ["O", 0.3378, 0.935, 0.975], ["Be", 0.8012, 0.1662, 0.8784], ["O", 0.9187, 0.1355, 0.5513], ["O", 0.0218, 0.4879, 0.6983], ["Be", 0.5187, 0.7047, 0.8947], ["O", 0.8279, 0.288, 0.8949], ["Be", 0.3024, 0.3832, 0.8458], ["O", 0.7474, 0.6173, 0.74], ["O", 0.805, 0.5005, 0.8614], ["O", 0.4179, 0.9777, 0.8943], ["O", 0.4182, 0.4232, 0.578], ["O", 0.6577, 0.6447, 0.9825], ["O", 0.922, 0.8763, 0.8162], ["O", 0.9875, 0.4851, 0.5085], ["O", 0.2726, 0.87, 0.589], ["Be", 0.8741, 0.4589, 0.5336], ["Be", 0.8775, 0.2588, 0.5393], ["Be", 0.9094, 0.2019, 0.6715], ["Be", 0.8736, 0.5291, 0.9076], ["O", 0.8662, 0.4318, 0.7779], ["Be", 0.964, 0.9064, 0.7654], ["Be", 0.5378, 0.7353, 0.6718], ["O", 0.4176, 0.3508, 0.6677], ["Be", 0.8646, 0.8314, 0.9214], ["O", 0.6698, 0.1162, 0.8809], ["Be", 0.458, 0.1376, 0.8104], ["Be", 0.5908, 0.7448, 0.591], ["Be", 0.9081, 0.5531, 0.6791], ["O", 0.4549, 0.0035, 0.6039], ["Be", 0.0313, 0.4417, 0.9565], ["O", 0.6401, 0.0191, 0.6459], ["Be", 0.176, 0.7704, 0.7774], ["Be", 0.7094, 0.0087, 0.9135], ["O", 0.1792, 0.3008, 0.6717], ["O", 0.9502, 0.3267, 0.6477], ["O", 0.4919, 0.1912, 0.937], ["Be", 0.7403, 0.8502, 0.5419], ["O", 0.971, 0.25, 0.7209], ["O", 0.1092, 0.9963, 0.9469], ["O", 0.626, 0.8121, 0.7716], ["Be", 0.8569, 0.7589, 0.7994], ["O", 0.4892, 0.7712, 0.6253], ["O", 0.4215, 0.4227, 0.8208], ["Be", 0.8159, 0.7441, 0.6416], ["Be", 0.3929, 0.3369, 0.6162], ["O", 0.416, 0.2034, 0.8562], ["O", 0.2642, 0.0652, 0.5525], ["O", 0.9231, 0.63, 0.7988], ["Be", 0.7055, 0.6045, 0.8508], ["Be", 0.2641, 0.2395, 0.7681], ["O", 0.7213, 0.6709, 0.6175], ["O", 0.7269, 0.026, 0.7977], ["Be", 0.1761, 0.959, 0.6063], ["O", 0.2571, 0.1209, 0.9007], ["O", 0.9953, 0.4552, 0.9087], ["Be", 0.1338, 0.1353, 0.9253], ["O", 0.5269, 0.0168, 0.822], ["Be", 0.8649, 0.0083, 0.8155], ["Be", 0.6415, 0.1008, 0.8276], ["O", 0.7846, 0.4827, 0.6728], ["Be", 0.7237, 0.9383, 0.6774], ["O", 0.2249, 0.0602, 0.6371], ["Be", 0.0086, 0.7079, 0.9162], ["O", 0.6225, 0.6089, 0.4691], ["O", 0.7657, 0.2284, 0.7529], ["O", 0.1215, 0.1506, 0.4766], ["O", 0.5044, 0.9673, 0.7427], ["O", 0.1155, 0.5249, 0.9782], ["Be", 0.4824, 0.5441, 0.839], ["O", 0.6057, 0.3425, 0.8791], ["O", 0.0347, 0.9012, 0.6811], ["O", 0.9183, 0.097, 0.6384], ["O", 0.5803, 0.2263, 0.8058], ["O", 0.6426, 0.126, 0.4801], ["Be", 0.9567, 0.9596, 0.6435], ["O", 0.7025, 0.0976, 0.5799], ["O", 0.5917, 0.4167, 0.726], ["O", 0.0468, 0.2131, 0.8957], ["O", 0.569, 0.2028, 0.72], ["O", 0.7511, 0.7328, 0.8321], ["O", 0.0502, 0.9329, 0.5067], ["O", 0.593, 0.5934, 0.8194], ["O", 0.3189, 0.2281, 0.6018], ["O", 0.5502, 0.8065, 0.8567], ["Be", 0.3976, 0.8919, 0.9347], ["O", 0.0408, 0.9672, 0.5938], ["O", 0.7259, 0.0615, 0.9578], ["Be", 0.8102, 0.0562, 0.5557], ["Be", 0.5912, 0.2223, 0.9028], ["O", 0.7527, 0.0405, 0.7116], ["O", 0.3144, 0.7839, 0.7717], ["O", 0.8885, 0.0899, 0.8551], ["O", 0.838, 0.878, 0.6518], ["O", 0.0868, 0.7508, 0.9602], ["O", 0.0962, 0.8711, 0.7595], ["Be", 0.7314, 0.6323, 0.9361], ["O", 0.7355, 0.7539, 0.507], ["Be", 0.3317, 0.5444, 0.9052], ["O", 0.0591, 0.478, 0.8291], ["Be", 0.9108, 0.4911, 0.8218], ["O", 0.9122, 0.6834, 0.6703], ["Be", 0.1653, 0.6304, 0.9485], ["O", 0.6345, 0.47, 0.6086], ["Be", 0.9973, 0.3158, 0.6001], ["Be", 0.7329, 0.7605, 0.7347], ["Be", 0.1119, 0.8785, 0.9232], ["O", 0.4096, 0.5593, 0.7462], ["O", 0.5758, 0.6271, 0.5582], ["Be", 0.6162, 0.9893, 0.5929], ["O", 0.8447, 0.9289, 0.5467], ["O", 0.1154, 0.742, 0.8276], ["O", 0.3, 0.8535, 0.5007], ["Be", 0.9882, 0.18, 0.8511], ["O", 0.3694, 0.3786, 0.9737], ["O", 0.7703, 0.543, 0.5387], ["Be", 0.3842, 0.6917, 0.7461], ["O", 0.8072, 0.306, 0.5007], ["O", 0.9943, 0.8383, 0.8956], ["Be", 0.6895, 0.5209, 0.7116], ["O", 0.1635, 0.1463, 0.7576], ["O", 0.7495, 0.8845, 0.9024], ["O", 0.2474, 0.456, 0.8818], ["Be", 0.7396, 0.1187, 0.6285], ["Be", 0.6021, 0.9525, 0.7821], ["O", 0.2508, 0.038, 0.829]]}, "structure_after_r2scan": {"lattice_angstrom": [[11.361, 0.0, 0.0], [0.0, 11.361, 0.0], [0.0, 0.0, 30.884]], "sites_fractional": [["Ge", 0.0291, 0.0146, 0.4597], ["Ge", 0.2311, 0.2384, 0.4646], ["Ge", 0.0293, 0.5418, 0.4628], ["Ge", 0.2346, 0.7589, 0.4604], ["Ge", 0.5149, 0.0205, 0.4811], ["Ge", 0.7333, 0.2321, 0.459], ["Ge", 0.4996, 0.5008, 0.452], ["Ge", 0.7085, 0.7307, 0.4524], ["Ge", 0.1265, 0.3852, 0.4168], ["Ge", 0.3828, 0.1197, 0.4199], ["Ge", 0.1278, 0.882, 0.409], ["Ge", 0.3694, 0.6362, 0.4138], ["Ge", 0.6257, 0.3688, 0.4108], ["Ge", 0.8757, 0.12, 0.4154], ["Ge", 0.6024, 0.8925, 0.415], ["Ge", 0.8755, 0.6305, 0.4144], ["Ge", 0.001, 0.2524, 0.3709], ["Ge", 0.2578, 0.0076, 0.3684], ["Ge", 0.9989, 0.7528, 0.3676], ["Ge", 0.2511, 0.5024, 0.3689], ["Ge", 0.4949, 0.2452, 0.3687], ["Ge", 0.7491, 0.9965, 0.3694], ["Ge", 0.4997, 0.7531, 0.3679], ["Ge", 0.7533, 0.4998, 0.3686], ["Ge", 0.125, 0.125, 0.3219], ["Ge", 0.375, 0.375, 0.3219], ["Ge", 0.125, 0.625, 0.3219], ["Ge", 0.375, 0.875, 0.3219], ["Ge", 0.625, 0.125, 0.3219], ["Ge", 0.875, 0.375, 0.3219], ["Ge", 0.625, 0.625, 0.3219], ["Ge", 0.875, 0.875, 0.3219], ["Ge", 0.0, 0.0, 0.2759], ["Ge", 0.25, 0.25, 0.2759], ["Ge", 0.0, 0.5, 0.2759], ["Ge", 0.25, 0.75, 0.2759], ["Ge", 0.5, 0.0, 0.2759], ["Ge", 0.75, 0.25, 0.2759], ["Ge", 0.5, 0.5, 0.2759], ["Ge", 0.75, 0.75, 0.2759], ["Ge", 0.125, 0.375, 0.2299], ["Ge", 0.375, 0.125, 0.2299], ["Ge", 0.125, 0.875, 0.2299], ["Ge", 0.375, 0.625, 0.2299], ["Ge", 0.625, 0.375, 0.2299], ["Ge", 0.875, 0.125, 0.2299], ["Ge", 0.625, 0.875, 0.2299], ["Ge", 0.875, 0.625, 0.2299], ["Ge", 0.0, 0.25, 0.1839], ["Ge", 0.25, 0.0, 0.1839], ["Ge", 0.0, 0.75, 0.1839], ["Ge", 0.25, 0.5, 0.1839], ["Ge", 0.5, 0.25, 0.1839], ["Ge", 0.75, 0.0, 0.1839], ["Ge", 0.5, 0.75, 0.1839], ["Ge", 0.75, 0.5, 0.1839], ["Ge", 0.125, 0.125, 0.1379], ["Ge", 0.375, 0.375, 0.1379], ["Ge", 0.125, 0.625, 0.1379], ["Ge", 0.375, 0.875, 0.1379], ["Ge", 0.625, 0.125, 0.1379], ["Ge", 0.875, 0.375, 0.1379], ["Ge", 0.625, 0.625, 0.1379], ["Ge", 0.875, 0.875, 0.1379], ["Ge", 0.9983, 0.0013, 0.0959], ["Ge", 0.2588, 0.2431, 0.0948], ["Ge", 0.0037, 0.4981, 0.0928], ["Ge", 0.2527, 0.749, 0.0906], ["Ge", 0.4985, 0.0017, 0.0891], ["Ge", 0.748, 0.2479, 0.0889], ["Ge", 0.5017, 0.4956, 0.0901], ["Ge", 0.7494, 0.7472, 0.0907], ["Ge", 0.1413, 0.3749, 0.0532], ["Ge", 0.3545, 0.1104, 0.0432], ["Ge", 0.1193, 0.8822, 0.0503], ["Ge", 0.3762, 0.6203, 0.0435], ["Ge", 0.6067, 0.3548, 0.039], ["Ge", 0.8815, 0.1169, 0.0467], ["Ge", 0.6234, 0.8726, 0.0433], ["Ge", 0.8756, 0.6152, 0.0453], ["Ge", 0.0318, 0.2353, 0.0112], ["Ge", 0.2039, 0.0047, 0.9937], ["Ge", 0.9796, 0.7725, 0.0069], ["Ge", 0.2614, 0.4816, 0.9984], ["Ge", 0.4456, 0.2502, 0.9909], ["Ge", 0.774, 0.977, 0.0009], ["Ge", 0.517, 0.7303, 0.9959], ["Ge", 0.7292, 0.5019, 0.0026], ["Be", 0.0771, 0.3265, 0.8206], ["O", 0.8445, 0.7992, 0.7434], ["Be", 0.029, 0.3366, 0.688], ["O", 0.2076, 0.2757, 0.825], ["O", 0.5579, 0.5755, 0.6815], ["Be", 0.3439, 0.8552, 0.7346], ["O", 0.3538, 0.1217, 0.7718], ["Be", 0.3618, 0.3757, 0.5313], ["Be", 0.7799, 0.0656, 0.7544], ["Be", 0.2135, 0.1899, 0.5582], ["O", 0.8985, 0.3666, 0.5717], ["O", 0.0809, 0.209, 0.5933], ["Be", 0.1653, 0.7282, 0.871], ["Be", 0.9974, 0.8193, 0.846], ["O", 0.2441, 0.9185, 0.709], ["O", 0.7584, 0.4818, 0.9457], ["Be", 0.505, 0.3016, 0.6975], ["O", 0.206, 0.8426, 0.8929], ["Be", 0.9393, 0.2918, 0.9168], ["Be", 0.4979, 0.2962, 0.8408], ["Be", 0.6822, 0.1539, 0.7036], ["Be", 0.2511, 0.1562, 0.8531], ["Be", 0.3838, 0.1152, 0.9043], ["O", 0.2826, 0.5848, 0.9517], ["Be", 0.4849, 0.5053, 0.7146], ["O", 0.2877, 0.3369, 0.7445], ["O", 0.4731, 0.7698, 0.9416], ["Be", 0.6504, 0.5376, 0.6447], ["Be", 0.3121, 0.0685, 0.5972], ["O", 0.1361, 0.648, 0.4782], ["O", 0.9555, 0.316, 0.9704], ["Be", 0.2302, 0.0474, 0.7835], ["Be", 0.0699, 0.5536, 0.7249], ["Be", 0.4775, 0.9146, 0.8578], ["O", 0.148, 0.1668, 0.9802], ["Be", 0.7853, 0.3345, 0.6535], ["Be", 0.3744, 0.844, 0.6067], ["O", 0.8687, 0.8589, 0.9759], ["Be", 0.9808, 0.0971, 0.5994], ["Be", 0.6116, 0.2515, 0.7597], ["Be", 0.6856, 0.5542, 0.5807], ["Be", 0.672, 0.7762, 0.8745], ["O", 0.6095, 0.8504, 0.5723], ["O", 0.9864, 0.2317, 0.8106], ["Be", 0.278, 0.3212, 0.6938], ["Be", 0.0933, 0.488, 0.8799], ["O", 0.1179, 0.6163, 0.761], ["O", 0.7076, 0.2213, 0.6577], ["Be", 0.3602, 0.427, 0.7707], ["Be", 0.8572, 0.2946, 0.7565], ["Be", 0.443, 0.0818, 0.7289], ["O", 0.1039, 0.6251, 0.8984], ["Be", 0.1765, 0.1968, 0.632], ["Be", 0.5119, 0.4895, 0.579], ["Be", 0.5974, 0.7167, 0.8129], ["O", 0.6396, 0.6473, 0.8985], ["O", 0.4267, 0.7515, 0.7118], ["Be", 0.4726, 0.0206, 0.6508], ["Be", 0.722, 0.3696, 0.8814], ["Be", 0.9503, 0.9351, 0.5476], ["Be", 0.537, 0.8288, 0.7281], ["Be", 0.8204, 0.5452, 0.7671], ["O", 0.8599, 0.6621, 0.9239], ["Be", 0.2684, 0.0174, 0.6779], ["Be", 0.1126, 0.8858, 0.714], ["Be", 0.9042, 0.7925, 0.6932], ["O", 0.6355, 0.7996, 0.6933], ["O", 0.3876, 0.0758, 0.6822], ["O", 0.4298, 0.4274, 0.4933], ["O", 0.9141, 0.0369, 0.7691], ["Be", 0.0434, 0.6039, 0.8039], ["Be", 0.2515, 0.9184, 0.5416], ["Be", 0.2564, 0.969, 0.8776], ["Be", 0.662, 0.6178, 0.5197], ["Be", 0.0095, 0.1483, 0.7652], ["O", 0.2601, 0.2818, 0.5201], ["O", 0.4135, 0.5901, 0.8808], ["O", 0.3269, 0.9233, 0.9761], ["Be", 0.7843, 0.1518, 0.8799], ["O", 0.881, 0.1396, 0.5651], ["O", 0.0012, 0.476, 0.6974], ["Be", 0.5029, 0.6906, 0.8963], ["O", 0.8115, 0.2744, 0.896], ["Be", 0.2847, 0.3718, 0.8471], ["O", 0.7257, 0.6007, 0.7406], ["O", 0.7885, 0.4867, 0.8623], ["O", 0.4028, 0.9649, 0.8955], ["O", 0.4025, 0.4077, 0.5779], ["O", 0.6481, 0.6381, 0.9838], ["O", 0.9028, 0.8631, 0.8166], ["O", 0.9813, 0.4891, 0.5104], ["O", 0.2457, 0.8535, 0.5883], ["Be", 0.8718, 0.4647, 0.5375], ["Be", 0.8566, 0.2601, 0.5451], ["Be", 0.9239, 0.1822, 0.6778], ["Be", 0.8574, 0.5164, 0.9087], ["O", 0.8467, 0.4167, 0.7786], ["Be", 0.9447, 0.893, 0.7659], ["Be", 0.5148, 0.7158, 0.6716], ["O", 0.3987, 0.3369, 0.6677], ["Be", 0.8492, 0.8206, 0.9222], ["O", 0.6522, 0.1031, 0.881], ["Be", 0.4404, 0.1229, 0.8115], ["Be", 0.5686, 0.7274, 0.5914], ["Be", 0.8835, 0.5364, 0.6787], ["O", 0.4256, 0.9823, 0.6054], ["Be", 0.014, 0.4328, 0.9578], ["O", 0.6062, 0.0045, 0.6468], ["Be", 0.1562, 0.7562, 0.7783], ["Be", 0.6948, 0.9961, 0.9134], ["O", 0.1592, 0.2892, 0.672], ["O", 0.926, 0.3044, 0.6504], ["O", 0.478, 0.1808, 0.9383], ["Be", 0.7166, 0.8464, 0.543], ["O", 0.9586, 0.2405, 0.7243], ["O", 0.0979, 0.985, 0.9484], ["O", 0.6054, 0.7967, 0.7721], ["Be", 0.8377, 0.7452, 0.7999], ["O", 0.4633, 0.7506, 0.6252], ["O", 0.4032, 0.4089, 0.8217], ["Be", 0.7886, 0.732, 0.6426], ["Be", 0.3747, 0.3229, 0.6163], ["O", 0.4009, 0.1888, 0.8573], ["O", 0.2457, 0.054, 0.5518], ["O", 0.9035, 0.6154, 0.7991], ["Be", 0.6884, 0.5903, 0.8519], ["Be", 0.2466, 0.2226, 0.7685], ["O", 0.6956, 0.6572, 0.6184], ["O", 0.7081, 0.0137, 0.7971], ["Be", 0.1487, 0.9405, 0.6063], ["O", 0.2435, 0.1113, 0.9035], ["O", 0.9787, 0.4426, 0.9098], ["Be", 0.1196, 0.1233, 0.9279], ["O", 0.5091, 0.0017, 0.8223], ["Be", 0.8455, 0.9958, 0.8158], ["Be", 0.6237, 0.0875, 0.8275], ["O", 0.7624, 0.4626, 0.6735], ["Be", 0.7015, 0.9262, 0.6768], ["O", 0.201, 0.0443, 0.636], ["Be", 0.9924, 0.6976, 0.9172], ["O", 0.617, 0.6013, 0.4692], ["O", 0.7444, 0.2175, 0.7498], ["O", 0.1125, 0.1414, 0.4739], ["O", 0.4834, 0.951, 0.7422], ["O", 0.0973, 0.5171, 0.9789], ["Be", 0.4656, 0.5289, 0.8405], ["O", 0.5897, 0.3294, 0.879], ["O", 0.017, 0.8687, 0.6806], ["O", 0.9369, 0.0791, 0.649], ["O", 0.5621, 0.2123, 0.8057], ["O", 0.6312, 0.1277, 0.4784], ["Be", 0.9403, 0.941, 0.6468], ["O", 0.6548, 0.0866, 0.5789], ["O", 0.5704, 0.3984, 0.7271], ["O", 0.0292, 0.1974, 0.8987], ["O", 0.5444, 0.1848, 0.7205], ["O", 0.7326, 0.7192, 0.8328], ["O", 0.0203, 0.9303, 0.5057], ["O", 0.576, 0.5779, 0.8208], ["O", 0.3001, 0.2136, 0.6027], ["O", 0.5329, 0.7923, 0.8577], ["Be", 0.389, 0.8809, 0.9364], ["O", 0.0157, 0.9537, 0.5925], ["O", 0.7213, 0.0531, 0.9564], ["Be", 0.7754, 0.0567, 0.5605], ["Be", 0.5756, 0.2102, 0.9035], ["O", 0.7317, 0.0275, 0.7105], ["O", 0.2943, 0.7682, 0.7721], ["O", 0.8705, 0.074, 0.8565], ["O", 0.8155, 0.8667, 0.6515], ["O", 0.0732, 0.7427, 0.9605], ["O", 0.0773, 0.8582, 0.7603], ["Be", 0.7172, 0.6215, 0.9372], ["O", 0.7221, 0.7483, 0.5087], ["Be", 0.3151, 0.5321, 0.9066], ["O", 0.0408, 0.4637, 0.8302], ["Be", 0.8929, 0.4754, 0.8226], ["O", 0.8827, 0.6668, 0.6707], ["Be", 0.1483, 0.6199, 0.9493], ["O", 0.6187, 0.454, 0.6071], ["Be", 0.9784, 0.3018, 0.6025], ["Be", 0.7122, 0.7444, 0.7348], ["Be", 0.0969, 0.8669, 0.9247], ["O", 0.3887, 0.5419, 0.7467], ["O", 0.5591, 0.6117, 0.5571], ["Be", 0.5792, 0.9711, 0.5934], ["O", 0.8146, 0.9343, 0.5463], ["O", 0.0957, 0.7285, 0.8283], ["O", 0.2882, 0.8492, 0.5005], ["Be", 0.9723, 0.1628, 0.8541], ["O", 0.3566, 0.3708, 0.974], ["O", 0.7608, 0.5394, 0.5403], ["Be", 0.3641, 0.6742, 0.7471], ["O", 0.7999, 0.2974, 0.5027], ["O", 0.978, 0.828, 0.8963], ["Be", 0.6682, 0.5037, 0.7123], ["O", 0.1451, 0.1296, 0.7594], ["O", 0.7325, 0.8708, 0.9032], ["O", 0.2299, 0.4447, 0.883], ["Be", 0.6689, 0.1202, 0.6267], ["Be", 0.5813, 0.9377, 0.7819], ["O", 0.2289, 0.026, 0.8324]]}, "definitions": "The barrier for holes is the channel's valence edge less the insulator's, and that for electrons is the insulator's conduction edge less the channel's. By our own rule, the glass's valence edge passes over one filled level for every 20 anions, which in oxides usually puts it 0.2 to 0.7 eV under the highest, and with nitrogen can put it further. Its conduction edge passes over up to as many empty levels that are spread over fewer than ten atoms.", "run_times": ["r²SCAN and HSE06 on the channel's crystal in our DFT code (8 atoms): 44 s on 16 vCPUs (Intel Xeon).", "melt, quench and vibrations of the glass with PET-MAD, 6 runs (152 atoms): 3,662 to 5,825 s each on 4 vCPUs (AMD EPYC).", "r²SCAN relaxation of the glass in our DFT code, 6 runs (152 atoms): 61 to 230 s each on 16 vCPUs (AMD EPYC, Intel Xeon).", "levels of the glass in our DFT code, once with HSE06 and twice with dielectric-dependent PBE0, 6 runs (152 atoms): 126 to 235 s each on 16 vCPUs (AMD EPYC, Intel Xeon).", "melt and quench of the insulator on the channel with PET-MAD, 10 runs (290 atoms): 648 to 2,577 s each on 16 vCPUs (AMD EPYC, Intel Xeon).", "r²SCAN relaxation of the stack in our DFT code, 10 runs (290 atoms): 181 to 638 s each on 16 vCPUs (AMD EPYC, Intel Xeon)."]}